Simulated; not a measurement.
{"formula": "PdTeBr2", "space_group": "P-1", "property": "Bader charges", "method": {"name": "r²SCAN+rVV10, with Bader's analysis of the density", "program": "our DFT code", "known_error": "In our tests on over 100 crystals, our DFT code's and VASP's mean charges of an element differed by 0.01 e in the median, and by about 0.3 e at most, in perchlorates, where our DFT code's match a calculation with all the electrons."}, "notes": ["A Bader charge is not an oxidation state: in a salt it's usually smaller, and in an alloy it also counts how the atoms share the space.", "Our own script averages the atoms' charges, and gives any maximum of the density on a bond between two like atoms of a non-metal or metalloid to those atoms.", "The values leave out spin–orbit coupling."], "caution": "The crystal's structure or ground state is in some doubt; see the notes after the results.", "structure": {"cell": {"a": 4.04, "b": 6.824, "c": 8.331, "alpha": 70.05, "beta": 84.22, "gamma": 85.53}, "sites": [["Pd", "2i", 0.2347, 0.2565, 0.4897], ["Te", "2i", 0.3161, 0.991, 0.3297], ["Br", "2i", 0.1841, 0.4739, 0.6916], ["Br", "2i", 0.2949, 0.7908, 0.9338]], "relaxed_in": "r²SCAN+rVV10", "starting_structure": "a calculated one, made by putting other elements into a structure from the Materials Project or the Crystallography Open Database and relaxing it with the learned potential PET-OMat"}, "values": {"mean_charges_e": {"Pd": 0.08, "Te": 0.64, "Br": -0.36}, "mean_basin_volumes_Å3": {"Pd": 18.4, "Te": 25.5, "Br": 31.7}}, "ground_state": {"method": "r²SCAN+rVV10", "program": "our DFT code", "energy_above_hull_meV_per_atom": 0, "magnetic_order": "none"}, "notes_on_the_results": {"notes": ["The remaining notes are on the crystal's structure and ground state.", "Learned potentials relaxed some other structures of this formula and put them higher, and DFT didn't calculate them, so one may still be lower.", "In our tests on compounds of Rh, Ir, Pd, Pt or Au with oxygen or a halogen, so narrow a gap in r²SCAN+rVV10 was typically 45 to 65% narrower than HSE06's, which may itself be too wide."]}, "run_times": {"this_property": ["Our DFT code, r²SCAN+rVV10 single point with Bader charges (8 atoms, 192 k-points): 12 s on 16 vCPUs (Intel Xeon)."]}}